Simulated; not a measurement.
{"formula": "C10H12CuN8O", "space_group": "P-1", "property": "band gap", "method": {"name": "HSE06, without phonons or spin–orbit coupling", "program": "dft", "known_error": "In our tests on nine magnetic oxides of copper, HSE06's gap was always wider than the measured one, by 1.4 eV on average."}, "notes": ["Excitations within a partly filled d shell can absorb light far below this gap.", "Coordinates of k are in the reciprocal axes of the conventional cell.", "The remaining notes are on the crystal's structure and ground state.", "r²SCAN makes azides too stable beside N₂. So an azide can seem stable though the real one would release energy by giving off N₂.", "r²SCAN binds monovalent Cu in oxides too weakly against divalent Cu and the metal, by about 0.1 eV for each Cu atom in our test against measurement. So it makes Cu₂O unstable against CuO and Cu, though the real one is stable.", "r²SCAN+rVV10 can choose the wrong magnetic order, or give one to a crystal that really has none."], "caution": "The crystal's structure or ground state is in some doubt; see the notes after the results.", "structure": {"cell": {"a": 7.587, "b": 8.427, "c": 10.829, "alpha": 70.95, "beta": 84.2, "gamma": 73.79}, "sites": [["Cu", "2i", 0.1936, 0.2135, 0.447], ["C", "2i", 0.054, 0.6381, 0.7725], ["C", "2i", 0.0658, 0.1005, 0.1188], ["C", "2i", 0.0694, 0.753, 0.9445], ["C", "2i", 0.1367, 0.0924, 0.2344], ["C", "2i", 0.1309, 0.6204, 0.8885], ["C", "2i", 0.3002, 0.0946, 0.7217], ["C", "2i", 0.3671, 0.1008, 0.834], ["C", "2i", 0.3822, 0.3437, 0.5976], ["C", "2i", 0.4432, 0.2357, 0.8264], ["C", "2i", 0.4506, 0.3596, 0.7056], ["O", "2i", 0.2532, 0.9268, 0.5218], ["N", "2i", 0.0591, 0.711, 0.4799], ["N", "2i", 0.0775, 0.221, 0.2877], ["N", "2i", 0.0866, 0.6837, 0.3768], ["N", "2i", 0.1179, 0.6555, 0.2782], ["N", "2i", 0.3084, 0.2137, 0.6053], ["N", "2i", 0.422, 0.2534, 0.3452], ["N", "2i", 0.4299, 0.2891, 0.2285], ["N", "2i", 0.4411, 0.3235, 0.1164], ["H", "2i", 0.0957, 0.5383, 0.7252], ["H", "2i", 0.1167, -0.0082, 0.0811], ["H", "2i", 0.1247, 0.7394, 0.0371], ["H", "2i", 0.187, 0.8478, 0.5105], ["H", "2i", 0.2436, -0.018, 0.2869], ["H", "2i", 0.2363, 0.5046, 0.9353], ["H", "2i", 0.2377, -0.0067, 0.7228], ["H", "2i", 0.3688, 0.8554, 0.5668], ["H", "2i", 0.3591, 0.0003, 0.9252], ["H", "2i", 0.384, 0.4364, 0.5013], ["H", "2i", 0.4925, 0.2471, 0.9129], ["H", "2i", 0.5069, 0.4681, 0.6952]], "relaxed_in": "r²SCAN+rVV10", "starting_structure": "a measured one from the Crystallography Open Database"}, "values": {"band_gap_eV": 3.22, "gap_type": "indirect, but nearly direct", "valence_top_at": "zone-boundary point k = (0, 0, 0.5)", "conduction_bottom_at": "zone-boundary point k = (0.5, 0, 0.5)", "least_direct_gap_eV": 3.23, "least_direct_gap_at": "zone-boundary point k = (0.5, 0, 0.5)", "sizes_of_the_largest_moments_within_atomic_spheres_μB": {"Cu": 0.69}}, "ground_state": {"method": "r²SCAN+rVV10", "program": "dft", "energy_above_hull_meV_per_atom": 299, "band_gap_eV": 1.46, "magnetic_order": "antiferromagnetic", "kind_of_order_is_decided_in_this_method": false}, "notes_on_the_results": {"notes": ["The remaining notes are on the crystal's structure and ground state.", "Its volume ends 7% smaller than in the measured structure from which it began. The calculation leaves out thermal and zero-point expansion.", "The magnetic order is undecided, since the lowest states are too close to rank with confidence.", "The gap depends on the order: in r²SCAN+rVV10 and on the same k-points, another state, with a net moment of 1.0 μB per formula unit, has a gap that is 0.05 eV narrower."]}, "run_times": {"this_property": ["HSE06 single point with band energies (64 atoms, 18 k-points, bands at 7 k-points, spin-polarised): 67 s on 32 vCPUs (AMD EPYC)."]}}